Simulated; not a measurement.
{"formula": "BaAu2Zn3", "space_group": "P6/mmm", "property": "orbital make-up of the electronic states", "method": {"name": "r²SCAN, with Löwdin's projections of the states", "program": "our DFT code", "known_error": "In our tests on 61 crystals, our DFT code and VASP agreed within 0.05 eV on a centre and 1 point on a share nine times in ten, but another choice of orbitals often changes a share by 10 to 60% of itself, and typically moves a centre by 0.1 eV, or by 0.3 for an early metal's d and 0.7 for a metal's p."}, "notes": ["Our DFT code projects the states on free atoms' orbitals, made orthogonal by Löwdin's method, and our own script averages over energy, so counts and shares are approximate.", "A shell's centre is the mean energy of the middle 80% of its filled states, over all its element's atoms, and its marks are the means around their 10% and 90% points. Its count includes its share of the bonds, so a formally empty shell has one too.", "In our tests against measurement (in arXiv:1505.05245 and arXiv:2007.11150), r²SCAN put the d states of Zn and Cd 1.6 to 3.2 eV too high.", "Energies are from the Fermi level, and states are counted down to −12 eV, or −17 for Ba 5p and Zn 3d. A shell may have gaps between its marks, so its centre is a mean and needn't be a level. Weight in a distant band can pull a mark far out, and the centre too.", "Densities of states are of both spins, and are converged to about 5%, except beside narrow peaks and in dips. Those at the Fermi level are averaged over about 0.1 eV, so beside a steep edge they take in its tail.", "The empty d shell of Ba is projected on for the shares, and not for the counts.", "The d shell of Ba is wide enough to take in part of the neighbours' states, so its weight at the Fermi level can be too high.", "These states are calculated without spin–orbit coupling, which would split Au 5d and Ba 5p."], "caution": "Some of these results are doubtful; see the notes after them.", "structure": {"cell": {"a": 5.832, "c": 4.251}, "sites": [["Ba", "1a", 0, 0, 0], ["Au", "2c", "1/3", "2/3", 0], ["Zn", "3g", 0.5, 0, 0.5]], "relaxed_in": "r²SCAN", "starting_structure": "a calculated one from the Alexandria database"}, "values": {"filled_shells": {"Ba 5p": {"electrons_per_atom": 6.0, "centre_eV": -13.7, "lower_mark_eV": -13.9, "upper_mark_eV": -13.2}, "Au 5d": {"electrons_per_atom": 9.8, "centre_eV": -4.87, "lower_mark_eV": -6.2, "upper_mark_eV": -3.9}, "Zn 3d": {"electrons_per_atom": 10.0, "centre_eV": -7.6, "lower_mark_eV": -7.9, "upper_mark_eV": -7.1}}, "states_at_the_fermi_level_per_eV_per_atom": 0.45, "mean_states_per_eV_per_atom_in_ranges_from_the_fermi_level": {"−1.5 to 0 eV": 0.34, "−0.3 to 0 eV": 0.37, "0 to 0.3 eV": 0.53, "0 to 1.5 eV": 0.42}, "shares_at_the_fermi_level_percent": {"Ba 5d": 40, "Au 5d": 7, "Zn 3d": 1, "the rest": 52}, "states_at_the_fermi_level_per_eV_per_atom_of_its_element": {"Ba 5d": 1.09, "Au 5d": 0.09, "Zn 3d": 0.007}}, "ground_state": {"method": "r²SCAN", "program": "our DFT code", "energy_above_hull_meV_per_atom": 86, "magnetic_order": "none"}, "notes_on_the_results": {"notes": ["Within 1.5 eV of the Fermi level the density of states, per eV and atom and averaged over about 0.1 eV, is highest (0.55) at +0.20 eV. Within 1.5 eV of the Fermi level it is lowest (0.27) at −1.45 eV.", "The rest of the states lies in shells that aren't named, such as most elements' outer s, or in no orbital, as between the atoms. At the Fermi level it is so large that the named shells are a poor description. Most metals' empty p shells aren't projected on, so their neighbours' counts and shares take in part of that weight.", "The remaining notes are on the crystal's structure and ground state.", "The crystal lies 86 meV per atom above another structure of this formula, one from our own calculations in space group Cmcm."]}, "run_times": {"this_property": ["Our DFT code, r²SCAN single point with density of states, 2 runs (6 atoms, 392 k-points, 2,704-point k-mesh for the density of states): 24 to 45 s each on 4 vCPUs (Intel Xeon).", "Of these, the runs added for the analysis of the shells (methods run: r²SCAN) used 3.0 vCPU-minutes.", "Of these, the runs added for the analysis of the Fermi level (methods run: r²SCAN) used 96 vCPU-seconds.", "A calculation may also rest on runs that weren't added for it."]}}